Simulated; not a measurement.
{"material": "amorphous Ti₉₂Nb₈ oxide", "family": "optical oxide films and glasses", "design": {"base": "Ti", "second": "Nb", "second_percent": 8, "third": null, "third_percent": 0, "fourth": null, "fourth_percent": 0}, "nominal_atomic_percent": {"Nb": 2.63, "O": 67.11, "Ti": 30.26}, "method": "One cell of this glass, which learned potentials quenched from the melt and DFT then relaxed. One cell's values scatter about the glass's. Springs kept the hot anions from pairing. So fast a quench leaves more disorder than a real glass has, and the composition may really crystallise or unmix. VASP then calculated the cells in r²SCAN+rVV10 at one k-point, without spin. A learned potential proposes how the ions follow a strain or a field, and directions in which it slides are pinned. That can leave one cell's modulus a fifth too high. The moduli are Voigt's averages, an upper bound. Neighbours are counted within 1.32 times the cation's usual distance to its three nearest anions, and their means are over the cations. The mean bond length averages each kind of bond's median. The formation energy is from the elements' crystals and molecules, with no correction. The electrons' responses are plain r²SCAN's. The spectrum is of independent electrons on a finer mesh, with the empty bands raised by HSE06's shift. Tauc's line is fitted where α is 30,000 to 200,000 per cm, and no gap is given where it ends well below the cells' lowest transitions. The index is at 633 nm, from ε∞ in a finite field, with that spectrum's dispersion.", "check_against_measurements": {"summary": "Against measurements on dense films and bulk glasses of oxides and oxynitrides, this method's mean error, and its root-mean-square error in a change, were: density 1% low and 5% (45 cases); Young's modulus 18% low and 21% (29 cases); index 1% high and 3% (34 cases); dielectric constant κ 3% low and 37% (76 cases); Tauc gap 13% low and 23% (31 cases, and 1 with no value). Over amorphous materials of all sorts, they were 1% high and 2% for 50 bond lengths, and 1% high and 13% for 53 coordination numbers. No formation energy or thermal conductivity was compared.", "properties": {"density": {"bar": "met", "least_change_taken_as_resolved": "12%"}, "Young's modulus": {"bar": "missed, with an error in a change of 21% (23% among films), against a bar of 11% and 64% for predicting no change", "least_change_taken_as_resolved": "26%"}, "refractive index": {"bar": "missed, with an error in a change of 4.1% among films, against a bar of 3.5% and 19% for predicting no change", "least_change_taken_as_resolved": "7%"}, "dielectric constant κ": {"bar": "missed, with an error in a change of 37% (45% among films), against a bar of 15% and 90% for predicting no change", "least_change_taken_as_resolved": "57%"}, "Tauc gap": {"bar": "missed, with an error in a change of 23%, against a bar of 9% and 39% for predicting no change", "least_change_taken_as_resolved": "26%"}, "mean bond length": {"bar": "missed, with an error in a change of 2.7% among films, against a bar of 2% and 22% for predicting no change", "least_change_taken_as_resolved": "4%"}, "mean coordination number": {"bar": "missed, with an error in a change of 13% (15% among films), against a bar of 10% and 69% for predicting no change", "least_change_taken_as_resolved": "17%"}}}, "atoms_in_the_cell": {"Nb": 4, "O": 68, "Ti": 29}, "density_g_per_cm3": 4.087, "youngs_modulus_gpa": 95.105, "mean_coordination": 5.636, "mean_bond_length_angstrom": 1.94, "formation_energy_ev_per_atom": -3.22, "static_dielectric_constant": 29.014, "refractive_index": 2.426, "tauc_gap_ev": 4.023, "bulk_modulus_gpa": 93.613, "shear_modulus_gpa": 35.736, "electronic_dielectric_constant": 5.527, "hse06_gap_between_levels_at_gamma_ev": 4.063, "failures": [], "structure_from_the_learned_potential": {"cubic_cell_side_angstrom": 10.483, "positions_angstrom": {"Nb": [[9.309, 8.884, 1.579], [2.437, 3.847, 2.734], [7.195, 5.084, 3.201], [9.811, 0.993, 9.936]], "O": [[9.345, 2.37, 0.719], [0.864, 5.052, 8.227], [4.03, 7.373, 2.676], [9.599, 7.984, 3.14], [3.947, 6.296, 0.01], [7.284, 1.141, 6.417], [8.679, 5.876, 1.622], [2.897, 9.237, 8.595], [7.471, 6.427, 6.869], [6.093, 0.09, 8.88], [10.359, 0.039, 1.49], [1.348, 6.9, 4.07], [8.51, 2.704, 5.188], [2.649, 5.822, 6.262], [6.752, 1.075, 0.808], [4.59, 0.144, 6.532], [0.157, 4.747, 0.093], [2.782, 8.652, 0.429], [3.845, 8.444, 5.059], [0.093, 8.085, 0.455], [2.181, 5.347, 1.495], [8.851, 5.156, 4.1], [6.379, 7.179, 9.408], [6.161, 4.114, 4.412], [3.495, 5.222, 3.703], [0.229, 2.653, 6.273], [2.009, 2.066, 2.093], [5.637, 2.802, 9.876], [5.457, 9.338, 2.996], [5.155, 9.14, 0.046], [4.087, 2.173, 4.766], [0.454, 2.525, 9.133], [4.089, 3.782, 1.884], [5.104, 6.466, 5.496], [6.09, 5.626, 1.425], [9.045, 6.532, 9.033], [1.902, 0.543, 7.052], [4.696, 8.048, 7.658], [9.791, 0.647, 7.823], [8.816, 3.915, 7.587], [6.822, 6.881, 3.578], [7.974, 4.494, 10.088], [2.702, 2.986, 7.267], [7.639, 8.097, 0.849], [10.015, 1.724, 3.535], [2.934, 3.992, 9.585], [6.574, 1.402, 3.937], [2.255, 9.709, 2.689], [1.63, 0.672, 4.584], [2.081, 7.019, 9.141], [10.436, 8.688, 8.16], [3.612, 1.493, 9.309], [1.802, 3.412, 4.644], [0.14, 5.127, 5.577], [8.051, 10.258, 2.77], [4.442, 0.564, 1.529], [0.275, 4.1, 2.782], [7.623, 8.955, 7.921], [5.426, 2.874, 7.035], [6.589, 9.014, 5.547], [4.954, 5.129, 8.165], [7.687, 3.547, 2.019], [8.19, 1.956, 9.075], [9.495, 10.321, 5.356], [1.664, 8.758, 6.14], [8.621, 9.974, 10.184], [9.689, 7.748, 5.918], [1.101, 0.179, 9.686]], "Ti": [[9.514, 4.208, 1.462], [2.461, 1.858, 5.583], [1.118, 0.699, 2.787], [10.119, 3.496, 4.628], [8.733, 7.553, 7.497], [8.555, 0.898, 4.28], [1.906, 1.611, 8.614], [6.265, 0.395, 2.497], [3.713, 9.175, 1.908], [10.113, 6.721, 4.488], [5.761, 2.54, 5.305], [6.324, 10.219, 6.981], [5.038, 0.89, 10.285], [9.617, 4.798, 8.919], [1.232, 8.619, 9.561], [3.322, 9.28, 6.772], [8.948, 2.166, 7.078], [4.453, 3.439, 8.486], [5.678, 6.478, 7.185], [6.956, 9.027, 9.728], [4.172, 5.751, 1.744], [7.381, 6.227, 0.24], [7.407, 2.718, 0.071], [1.988, 5.368, 10.048], [3.054, 6.726, 4.709], [4.009, 7.934, 9.542], [5.653, 8.055, 4.402], [1.53, 4.496, 6.628], [0.273, 9.781, 6.632]]}}, "structure_relaxed_by_dft": {"cubic_cell_side_angstrom": 10.499, "positions_angstrom": {"Nb": [[9.316, 8.897, 1.575], [2.435, 3.84, 2.75], [7.199, 5.084, 3.207], [9.82, 1.014, 9.982]], "O": [[9.375, 2.394, 0.748], [0.87, 5.056, 8.25], [4.013, 7.373, 2.696], [9.625, 7.995, 3.132], [3.954, 6.314, 0.006], [7.278, 1.157, 6.444], [8.678, 5.877, 1.628], [2.899, 9.262, 8.609], [7.489, 6.443, 6.882], [6.106, 0.097, 8.891], [10.378, 0.045, 1.489], [1.349, 6.907, 4.09], [8.538, 2.696, 5.191], [2.649, 5.826, 6.26], [6.748, 1.099, 0.815], [4.606, 0.136, 6.549], [0.152, 4.766, 0.097], [2.785, 8.681, 0.434], [3.857, 8.452, 5.07], [0.085, 8.101, 0.44], [2.189, 5.351, 1.494], [8.877, 5.127, 4.075], [6.403, 7.184, 9.422], [6.167, 4.1, 4.415], [3.498, 5.215, 3.708], [0.238, 2.668, 6.28], [2.018, 2.057, 2.12], [5.654, 2.809, 9.872], [5.46, 9.339, 3.008], [5.172, 9.156, 0.033], [4.064, 2.173, 4.745], [0.464, 2.525, 9.182], [4.094, 3.795, 1.872], [5.118, 6.47, 5.508], [6.09, 5.634, 1.439], [9.09, 6.547, 9.018], [1.907, 0.554, 7.061], [4.697, 8.048, 7.682], [9.82, 0.664, 7.834], [8.842, 3.909, 7.603], [6.841, 6.881, 3.591], [7.975, 4.52, 10.088], [2.695, 2.992, 7.272], [7.656, 8.098, 0.843], [10.028, 1.729, 3.523], [2.952, 4.017, 9.587], [6.586, 1.396, 3.939], [2.272, 9.733, 2.719], [1.592, 0.668, 4.616], [2.087, 7.043, 9.154], [10.463, 8.716, 8.157], [3.624, 1.505, 9.314], [1.805, 3.425, 4.663], [0.132, 5.13, 5.588], [8.062, 10.269, 2.755], [4.45, 0.54, 1.523], [0.312, 4.114, 2.79], [7.638, 8.964, 7.937], [5.4, 2.871, 7.025], [6.618, 9.023, 5.554], [4.968, 5.132, 8.17], [7.679, 3.553, 2.002], [8.223, 1.968, 9.122], [9.503, 10.354, 5.36], [1.672, 8.782, 6.155], [8.619, 10.006, 10.206], [9.712, 7.756, 5.908], [1.095, 0.172, 9.703]], "Ti": [[9.55, 4.223, 1.473], [2.448, 1.866, 5.594], [1.12, 0.689, 2.809], [10.143, 3.509, 4.639], [8.758, 7.566, 7.491], [8.574, 0.91, 4.268], [1.91, 1.597, 8.639], [6.273, 0.379, 2.498], [3.72, 9.179, 1.921], [10.121, 6.72, 4.482], [5.743, 2.526, 5.296], [6.338, 10.231, 6.998], [5.057, 0.892, 10.297], [9.634, 4.81, 8.933], [1.222, 8.645, 9.571], [3.333, 9.284, 6.788], [8.957, 2.159, 7.09], [4.454, 3.436, 8.491], [5.693, 6.48, 7.201], [6.971, 9.038, 9.74], [4.152, 5.744, 1.75], [7.366, 6.231, 0.252], [7.405, 2.758, 0.097], [1.997, 5.388, 10.06], [3.065, 6.738, 4.707], [4.003, 7.948, 9.558], [5.678, 8.059, 4.421], [1.534, 4.504, 6.648], [0.282, 9.826, 6.633]]}}, "run_times": ["melt and quench on the learned potential PET-MAD-S 1.6, 6 runs (100 to 101 atoms): 7,692 to 8,752 s each on 4 vCPUs (AMD EPYC).", "r²SCAN+rVV10 relaxation in VASP, 6 runs (100 to 101 atoms): 389 to 8,780 s each on 16 vCPUs (AMD EPYC, Intel Xeon).", "r²SCAN response to a field in VASP, 4 runs (100 to 101 atoms): 1,109 to 1,832 s each on 16 vCPUs (AMD EPYC, Intel Xeon).", "r²SCAN+rVV10 force constants in VASP, 4 runs (100 to 101 atoms): 768 to 2,057 s each on 16 vCPUs (AMD EPYC, Intel Xeon).", "r²SCAN+rVV10 elastic constants in VASP, 6 runs (100 to 101 atoms): 2,105 to 4,364 s each on 16 vCPUs (AMD EPYC, Intel Xeon).", "HSE06 levels in VASP, 4 runs (100 to 101 atoms): 173 to 356 s each on 16 vCPUs (AMD EPYC, Intel Xeon).", "r²SCAN optical spectrum in VASP, 4 runs (100 to 101 atoms): 622 to 1,093 s each on 16 vCPUs (AMD EPYC, Intel Xeon)."]}